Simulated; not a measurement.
{"formula": "Ba2CrN3", "space_group": "Cmce", "property": "magnetic ground state among collinear orders", "method": {"name": "r²SCAN", "program": "dft", "known_error": "On metals of V to Ni other than oxides and halides in our tests, it told rightly whether a magnet has a net moment or is an antiferromagnet in 82 of 96, made strong magnets' net moments 14% too large on average, and gave moments to 13 of 22 that have no magnetic order. Its competing phases and elements may have used any of our builds. Put on one zero, their energies agreed within 0.13 meV per atom in nine of ten, but about one magnetic run in fifty ended in another state."}, "notes": ["The moments are spins alone, and a site's is that within a sphere whose radius is about 0.4 of its atom's shortest bond.", "A label such as N1 counts that element's sites, in the structure's order.", "Plain r²SCAN's moments in the antiferromagnetic metals that we tested were about right where the measured ones are large, but 1 to 2 μB too high where those are about 2 μB or less. Plain r²SCAN also gives moments, small or large, to many metals that have no magnetic order."], "caution": "Some of these results are doubtful; see the notes after them.", "structure": {"cell": {"a": 5.799, "b": 11.552, "c": 12.879}, "sites": [["Ba", "8f", 0, 0.0598, 0.1421], ["Ba", "8f", 0, 0.1429, 0.5806], ["Cr", "8f", 0, 0.2413, 0.3321], ["N", "8e", 0.25, 0.2678, 0.25], ["N", "8f", 0, 0.0962, 0.3681], ["N", "8f", 0, 0.1675, 0.9406]], "relaxed_in": "r²SCAN", "starting_structure": "a calculated one from the Materials Project"}, "values": {"magnetic_order": "antiferromagnetic", "kind_of_order_is_decided_in_this_method": true, "net_moment_μB_per_formula_unit": 0.0, "site_moments_μB": {"Cr": [0.58, -0.58, 0.54, -0.54], "N1": [0.09, -0.09, 0.0]}, "list_of_orders": [{"order": "the ground state's order (spins opposed in half of the Cr–Cr pairs at 3.58 Å, half at 5.23 Å, half at 6.14 Å and none at 7.09 Å)", "energy_meV_per_magnetic_atom": -1.1}, {"order": "spins opposed in half of the Cr–Cr pairs at 3.58 Å, half at 5.23 Å, half at 6.14 Å and all at 7.09 Å", "energy_meV_per_magnetic_atom": -0.6}, {"order": "parallel spins (0.7 μB on Cr)", "energy_meV_per_magnetic_atom": 0}, {"order": "spins opposed in none of the Cr–Cr pairs at 3.58 Å, none at 5.23 Å, all at 6.14 Å and all at 7.09 Å (0.7 μB on Cr)", "energy_meV_per_magnetic_atom": 5.0}, {"order": "spins opposed in all of the Cr–Cr pairs at 3.58 Å, none at 5.23 Å, none at 6.14 Å and all at 7.09 Å (0.3 μB on Cr)", "energy_meV_per_magnetic_atom": 23}]}, "ground_state": {"method": "r²SCAN", "program": "dft", "energy_above_hull_meV_per_atom": 44}, "notes_on_the_results": {"notes": ["By their coarse meshes of k-points, the list's energies can be several meV off.", "The crystal lies 44 meV per atom above another structure of this formula, one built by analogy with a form of Sr₂CrN₃, in space group P-1.", "Spins are opposed in half of the Cr–Cr pairs at 3.59 Å. The pairs that N bridges at over 140° are Cr–N–Cr at 3.59 Å (161°), half opposed.", "This is the lowest state found from 17 collinear starts. The list's distances and energies, per Cr, are from rougher runs with fewer k-points, on the structure relaxed from parallel spins. With the two compared states relaxed and with the full k-points, this state lies 5.0 meV per Cr below parallel spins. The list leaves out further states, from +12.2 up.", "In its magnetic order, a distortion shifts atoms by up to 0.02 Å, which is averaged out in the structure that is given.", "The ground state's bands, in r²SCAN, touch or overlap only slightly, and that functional can close a real gap."]}}